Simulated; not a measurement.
{"formula": "Rh2AuZn8", "space_group": "C2/m", "property": "plasma frequency and Fermi velocity", "method": {"name": "r²SCAN", "program": "The DFT code and BoltzTraP2 26.3.1", "known_error": "In our tests on 28 metals, its plasma frequencies missed the measured ones by 13% in the median and were mostly too high, most of all in the magnets Fe and FeSn, at 1.7 and 2.6 times the measured."}, "notes": ["BoltzTraP2 interpolated the bands from 1014 irreducible k-points. The sums over the Fermi surface are at 300 K, without spin–orbit coupling. The plasma frequency is Drude's, unscreened. All electrons are taken to have one mean free path λ, which isn't calculated. Correlations that make electrons heavier are left out."], "structure": {"cell": {"a": 13.298, "b": 4.003, "c": 6.437, "beta": 114.26}, "sites": [["Rh", "4i", 0.2836, 0, 0.347], ["Au", "2a", 0, 0, 0], ["Zn", "4i", 0.108, 0, 0.4489], ["Zn", "4i", 0.1807, 0, 0.899], ["Zn", "4i", 0.3522, 0, 0.7952], ["Zn", "4i", 0.4625, 0, 0.2787]], "relaxed_in": "r²SCAN", "starting_structure": "a calculated one from the Alexandria database"}, "values": {"plasma_frequency_eV": 4.98, "rms_fermi_velocity_1e5_m_per_s": 7.95, "resistivity_times_mean_free_path_1e-16_ohm_m2": 16.5, "lowest_plasma_frequency_eV": 4.54, "highest_plasma_frequency_eV": 5.28, "resistivity_times_mean_free_path_along_best_axis_1e-16_ohm_m2": 15.0, "resistivity_times_mean_free_path_along_worst_axis_1e-16_ohm_m2": 19.3}, "ground_state": {"method": "r²SCAN", "program": "dft", "energy_above_hull_meV_per_atom": 51, "magnetic_order": "none"}, "notes_on_the_results": {"notes": ["The plasma frequency is 5.28 eV along b, 5.08 at 10° from the normal to the bc plane and 4.54 at 10° from c, with a root mean square of 4.98. On their own k-mesh, these sums have 0.21 states per eV and atom at the Fermi level.", "The resistivity times λ is 15.0 × 10⁻¹⁶ Ω m² along b, 15.8 at 3° from the normal to the bc plane and 19.3 at 3° from c, with a harmonic mean of 16.5."]}, "run_times": {"this_property": ["r²SCAN single point with band energies, 5 runs (11 atoms, 288 k-points): from 15 s (bands at 137 k-points) to 39 s (bands at 1,014 k-points) on 16 vCPUs, summing to 1.9 min.", "BoltzTraP2, band interpolation and Boltzmann transport, 3 runs (11 atoms, 6 bands): from 9 s (137 irreducible k-points) to 17 s (1,014 irreducible k-points) on 4 vCPUs (AMD EPYC), summing to 38 s.", "Together these used 32 vCPU-minutes."]}}